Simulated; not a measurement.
{"material": "amorphous Ta₀.₈Sc₀.₂O₂.₃ on GaN", "family": "amorphous insulators on GaN and silicon carbide", "design": {"channel": "GaN", "host": "Ta", "guest": "Sc", "share": 0.2, "nitrogen": 0}, "what": "one cell of amorphous Ta₀.₈Sc₀.₂O₂.₃", "formula": "Sc6Ta24O69", "method": "Quenched from the melt with the learned potential PET-MAD, which also gave the vibrations, and relaxed with its cell in r²SCAN (our DFT code). The gap with vibrations is from one snapshot, so its difference from the gap at rest is noisy. A gap is at Γ. It passes over one filled level for every 20 anions, and up to as many empty ones that are spread over fewer than ten atoms. The optical permittivity is from r²SCAN in VASP.", "check_against_measurements": {"summary": "Barriers for holes were compared with 18 photoemission values from three groups, mostly of simple oxides on GaN. A change of insulator within one group's values was 0.63 eV off, against 1.03 eV for predicting no change, but among the metal oxides alone it was hardly better than predicting no change. Barriers for electrons failed the same check (1.6 eV off, no better than no change), and oxynitrides, the interface's own dipole and the other properties are unchecked.", "properties": {"barrier for holes": {"bar": "missed, with an error in a change of 0.63 eV, where 0.5 was allowed and predicting no change gives 1.03", "least_change_taken_as_resolved": "0.65 eV"}}, "failed": {"barrier for electrons": "an error in a change of 1.63 eV, against a bar of 0.50 and 1.60 for predicting no change"}}, "known_limit": "Against 12 measured cases on GaN and SiC, ten of this method's conduction edges were within about 0.8 eV, as often high as low. MgO's was about 3 eV too low, and that of an oxide of Al and Ti 1.5 eV too high. So a change in the barrier for electrons between insulators was no better than predicting none.", "caveats": ["By our own rule, a cell is partly crystallised if its cations' strongest Bragg peak is over half a perfect crystal's. Glassy ones have 0.15 to 0.4 of it, and some lie between.", "The hybrid's gaps of these glasses can miss those of real films by about 2 eV either way. Silica's is 9.9 eV against a measured 8.9 (Afanas'ev and Stesmans, 2000), and MgO's barriers on GaN are 2.3 eV for holes and 0.1 for electrons, against a measured 1.2 and 2.8 (Supardan and colleagues, 2019)."], "quench_ps": 13.8, "partly_crystallised": false, "density_g_cm3": 6.628, "optical_permittivity_zz": 3.968, "gap_ev": {"r2scan": 4.082, "hse06": 5.158, "dielectric_dependent_pbe0": 5.947, "dielectric_dependent_pbe0_with_vibrations": 5.971}, "cations": {"Sc": {"anions_around": 5.5, "median_bond_angstrom": 2.096}, "Ta": {"anions_around": 5.458, "median_bond_angstrom": 1.949}}, "largest_force_left_ev_angstrom": 0.053, "structure_from_learned_potential": {"lattice_angstrom": [[11.387, 0.0, 0.0], [0.0, 11.387, 0.0], [0.0, 0.0, 11.387]], "sites_fractional": [["O", 0.4441, 0.1606, 0.2352], ["Ta", 0.7181, 0.8724, 0.3423], ["Ta", 0.1415, 0.7328, 0.6326], ["Ta", 0.9073, 0.2289, 0.3436], ["O", 0.9501, 0.4091, 0.8571], ["O", 0.7719, 0.0485, 0.6568], ["O", 0.8333, 0.9428, 0.4339], ["Ta", 0.9315, 0.1448, 0.0306], ["Sc", 0.2375, 0.7169, 0.9084], ["O", 0.0725, 0.5887, 0.5893], ["O", 0.0568, 0.8664, 0.5992], ["O", 0.2319, 0.4641, 0.4482], ["Ta", 0.0076, 0.5734, 0.8999], ["Ta", 0.4285, 0.9985, 0.2828], ["O", 0.0883, 0.0448, 0.3903], ["O", 0.4989, 0.3649, 0.4425], ["O", 0.9553, 0.5315, 0.3941], ["O", 0.2555, 0.0096, 0.6261], ["Ta", 0.4913, 0.221, 0.8553], ["O", 0.5859, 0.9718, 0.3507], ["Ta", 0.3587, 0.6918, 0.3967], ["Sc", 0.9128, 0.9623, 0.5881], ["O", 0.4991, 0.3792, 0.8493], ["O", 0.6069, 0.3471, 0.2209], ["O", 0.8129, 0.2985, 0.6826], ["O", 0.8597, 0.736, 0.2876], ["O", 0.0399, 0.3047, 0.3961], ["O", 0.4838, 0.9184, 0.651], ["O", 0.7938, 0.1947, 0.4616], ["Ta", 0.9724, 0.2871, 0.7552], ["O", 0.5612, 0.1516, 0.5552], ["O", 0.835, 0.2809, 0.0587], ["Ta", 0.704, 0.8242, 0.0234], ["O", 0.2839, 0.746, 0.7204], ["O", 0.9444, 0.1188, 0.2227], ["O", 0.0626, 0.036, 0.0616], ["O", 0.6121, 0.6948, 0.008], ["Ta", 0.0982, 0.9981, 0.2184], ["O", 0.7331, 0.5401, 0.2469], ["O", 0.2636, 0.6306, 0.2649], ["O", 0.9176, 0.1543, 0.8562], ["O", 0.7105, 0.8811, 0.1777], ["Ta", 0.7117, 0.1887, 0.6102], ["O", 0.3975, 0.8323, 0.3358], ["O", 0.645, 0.9225, 0.905], ["O", 0.0103, 0.1179, 0.6187], ["Sc", 0.9635, 0.7191, 0.1351], ["O", 0.8584, 0.774, 0.0095], ["O", 0.4763, 0.5783, 0.3231], ["Sc", 0.5268, 0.5425, 0.9415], ["O", 0.5589, 0.2112, 0.0178], ["O", 0.8393, 0.3457, 0.2675], ["Ta", 0.4019, 0.9251, 0.975], ["O", 0.0864, 0.6708, 0.0148], ["O", 0.3758, 0.055, 0.4368], ["O", 0.3454, 0.6232, 0.0131], ["O", 0.0702, 0.2593, 0.0368], ["O", 0.1344, 0.2626, 0.811], ["O", 0.7015, 0.4988, 0.4626], ["Ta", 0.0746, 0.4553, 0.4888], ["O", 0.8189, 0.028, 0.0106], ["O", 0.6817, 0.4647, 0.0002], ["O", 0.6383, 0.1689, 0.7879], ["O", 0.9136, 0.537, 0.0609], ["O", 0.1854, 0.4512, 0.0909], ["Ta", 0.4223, 0.0572, 0.601], ["Ta", 0.4658, 0.738, 0.7035], ["Ta", 0.1513, 0.0963, 0.5355], ["O", 0.4059, 0.0705, 0.9117], ["O", 0.464, 0.4587, 0.0866], ["Sc", 0.3353, 0.3272, 0.4075], ["O", 0.4423, 0.6851, 0.545], ["O", 0.0584, 0.8454, 0.2164], ["Ta", 0.5886, 0.461, 0.3475], ["O", 0.0786, 0.6941, 0.7954], ["Ta", 0.8098, 0.6163, 0.3928], ["O", 0.6716, 0.7335, 0.4102], ["Ta", 0.7892, 0.4356, 0.1108], ["O", 0.4378, 0.8123, 0.863], ["O", 0.2347, 0.2303, 0.5157], ["Ta", 0.8011, 0.7203, 0.7042], ["O", 0.8493, 0.6844, 0.5524], ["O", 0.4052, 0.1795, 0.7151], ["O", 0.2234, 0.7301, 0.485], ["O", 0.2609, 0.0038, 0.2247], ["O", 0.3362, 0.2795, 0.9943], ["O", 0.2497, 0.8724, 0.9866], ["Ta", 0.1842, 0.336, 0.954], ["O", 0.6408, 0.7347, 0.7033], ["O", 0.154, 0.4924, 0.8769], ["O", 0.4706, 0.6005, 0.7828], ["Ta", 0.4724, 0.2891, 0.1309], ["Ta", 0.3144, 0.526, 0.1477], ["Sc", 0.7583, 0.037, 0.8424], ["O", 0.3444, 0.3705, 0.2389], ["O", 0.472, 0.9329, 0.1269], ["O", 0.0343, 0.364, 0.6187], ["O", 0.8538, 0.8696, 0.7394], ["O", 0.8605, 0.6146, 0.8128]]}, "structure_after_r2scan": {"lattice_angstrom": [[10.96, 0.39, -0.019], [0.39, 11.611, 0.05], [-0.019, 0.05, 11.268]], "sites_fractional": [["O", 0.4718, 0.1678, 0.2812], ["Ta", 0.7022, 0.8873, 0.3683], ["Ta", 0.139, 0.7079, 0.6252], ["Ta", 0.9136, 0.2205, 0.3441], ["O", 0.9149, 0.4247, 0.8411], ["O", 0.7599, 0.0646, 0.6342], ["O", 0.8284, 0.9337, 0.456], ["Ta", 0.9109, 0.1548, 0.0174], ["Sc", 0.2713, 0.7233, 0.9174], ["O", 0.1395, 0.5416, 0.6089], ["O", 0.0536, 0.8485, 0.5972], ["O", 0.2704, 0.4398, 0.4268], ["Ta", 0.9891, 0.5768, 0.8934], ["Ta", 0.4092, 0.0095, 0.2904], ["O", 0.0532, 0.0616, 0.383], ["O", 0.543, 0.3609, 0.4529], ["O", 0.9943, 0.5083, 0.4069], ["O", 0.2205, 0.0251, 0.616], ["Ta", 0.4671, 0.1992, 0.87], ["O", 0.5494, 0.9649, 0.3996], ["Ta", 0.3499, 0.6966, 0.3798], ["Sc", 0.9269, 0.975, 0.5938], ["O", 0.4936, 0.3535, 0.8388], ["O", 0.6451, 0.3574, 0.2295], ["O", 0.761, 0.3047, 0.6759], ["O", 0.9177, 0.7003, 0.2859], ["O", 0.0616, 0.2746, 0.4028], ["O", 0.4611, 0.9144, 0.6517], ["O", 0.774, 0.2083, 0.4443], ["Ta", 0.9327, 0.301, 0.7398], ["O", 0.511, 0.165, 0.5493], ["O", 0.8086, 0.2895, 0.0524], ["Ta", 0.7351, 0.8763, 0.0533], ["O", 0.2704, 0.7312, 0.7231], ["O", 0.9217, 0.121, 0.2082], ["O", 0.0477, 0.0354, 0.0466], ["O", 0.5957, 0.7924, 0.074], ["Ta", 0.0833, 0.01, 0.208], ["O", 0.7534, 0.539, 0.2575], ["O", 0.2706, 0.6252, 0.2385], ["O", 0.8872, 0.1604, 0.8472], ["O", 0.7438, 0.9284, 0.2146], ["Ta", 0.6764, 0.1996, 0.5909], ["O", 0.3645, 0.8458, 0.329], ["O", 0.6469, 0.9183, 0.9053], ["O", 0.9968, 0.1359, 0.6073], ["Sc", 0.0116, 0.7175, 0.1401], ["O", 0.872, 0.7801, 0.039], ["O", 0.4886, 0.5825, 0.3304], ["Sc", 0.52, 0.5008, 0.9132], ["O", 0.553, 0.1967, 0.0297], ["O", 0.8808, 0.3477, 0.258], ["Ta", 0.4623, 0.8923, 0.9879], ["O", 0.0965, 0.6768, 0.9802], ["O", 0.3217, 0.0977, 0.4387], ["O", 0.3597, 0.5882, 0.9955], ["O", 0.0462, 0.2572, 0.0336], ["O", 0.0983, 0.2587, 0.7996], ["O", 0.7269, 0.5113, 0.4778], ["Ta", 0.1198, 0.4256, 0.499], ["O", 0.7992, 0.0311, 0.0069], ["O", 0.6771, 0.4991, 0.0135], ["O", 0.6107, 0.1517, 0.7756], ["O", 0.9273, 0.5342, 0.0566], ["O", 0.1847, 0.4353, 0.0852], ["Ta", 0.3909, 0.0556, 0.6101], ["Ta", 0.4838, 0.7345, 0.6903], ["Ta", 0.1394, 0.1376, 0.5139], ["O", 0.4314, 0.0369, 0.9243], ["O", 0.4662, 0.4159, 0.0684], ["Sc", 0.3804, 0.289, 0.4233], ["O", 0.4365, 0.7001, 0.5307], ["O", 0.0776, 0.8558, 0.2148], ["Ta", 0.6163, 0.4731, 0.364], ["O", 0.0142, 0.6787, 0.7534], ["Ta", 0.8503, 0.6111, 0.4009], ["O", 0.6992, 0.7325, 0.3921], ["Ta", 0.7972, 0.4463, 0.1146], ["O", 0.4445, 0.7888, 0.8546], ["O", 0.2234, 0.2714, 0.5529], ["Ta", 0.8262, 0.7326, 0.7082], ["O", 0.8813, 0.6778, 0.556], ["O", 0.3692, 0.1549, 0.7363], ["O", 0.2037, 0.7067, 0.4642], ["O", 0.2464, 0.0439, 0.2211], ["O", 0.3101, 0.2553, 0.9533], ["O", 0.308, 0.8434, 0.0288], ["Ta", 0.1571, 0.3274, 0.9372], ["O", 0.6565, 0.7493, 0.6729], ["O", 0.1328, 0.4807, 0.8641], ["O", 0.502, 0.591, 0.758], ["Ta", 0.5147, 0.2816, 0.1636], ["Ta", 0.3189, 0.4986, 0.1389], ["Sc", 0.7455, 0.0335, 0.8218], ["O", 0.3708, 0.361, 0.2447], ["O", 0.4805, 0.9737, 0.1494], ["O", 0.9903, 0.3693, 0.6069], ["O", 0.8523, 0.8875, 0.7417], ["O", 0.8188, 0.6386, 0.8416]]}, "run_times": ["r²SCAN and HSE06 on the channel's crystal in our DFT code (4 atoms): 11 s on 16 vCPUs (Intel Xeon).", "melt, quench and vibrations of the glass with PET-MAD, 6 runs (99 atoms): 1,970 to 3,091 s each on 4 vCPUs (AMD EPYC).", "r²SCAN relaxation of the glass in our DFT code, 6 runs (99 atoms): 125 to 1,124 s each on 16 vCPUs (AMD EPYC, Intel Xeon).", "levels of the glass in our DFT code, once with HSE06 and twice with dielectric-dependent PBE0, 6 runs (99 atoms): 198 to 1,037 s each on 16 vCPUs (AMD EPYC, Intel Xeon).", "melt and quench of the insulator on the channel with PET-MAD, 10 runs (276 atoms): 581 to 1,950 s each on 16 vCPUs (AMD EPYC, Intel Xeon).", "r²SCAN relaxation of the stack in our DFT code, 10 runs (366 atoms): 359 to 1,039 s each on 16 vCPUs (AMD EPYC, Intel Xeon)."]}